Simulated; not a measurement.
{"formula": "Th(SO4)(TeO3)", "space_group": "P2_1/c", "property": "band gap", "method": {"name": "HSE06, without phonons or spin–orbit coupling, but for the values that name the coupling", "program": "dft", "known_error": "In our tests on crystals other than halides to which it gave 4 to 6 eV, HSE06 missed 14 measured band gaps by 0.4 eV on average, nearly always too narrow, and 28 edges of absorption by as much, either way."}, "notes": ["HSE06's band edges were sought on its k-mesh, at points where the ground state's bands lie at or near their edges, and where its own levels pointed to a narrower gap. So a place that symmetry doesn't fix is usually taken from those bands, and is only rough.", "The change that spin–orbit coupling makes to the gap is from HSE06 made self-consistent with it.", "Coordinates of k are in the reciprocal axes of the conventional cell."], "values": {"band_gap_eV": 5.9, "gap_type": "direct", "valence_top_at": "near k = (0.2, 0, −0.34)", "conduction_bottom_at": "near k = (0.2, 0, −0.34)", "least_direct_gap_eV": 5.9, "band_gap_with_spin_orbit_eV": 5.82, "least_direct_gap_with_spin_orbit_eV": 5.82}, "structure": {"cell": {"a": 7.453, "b": 13.799, "c": 5.649, "beta": 109.7}, "sites": [["Th", "4e", 0.0887, 0.1329, 0.4186], ["Te", "4e", 0.2424, 0.6266, 0.7728], ["S", "4e", 0.391, 0.1373, 0.1073], ["O", "4e", 0.0695, 0.7197, 0.8234], ["O", "4e", 0.0882, 0.585, 0.4598], ["O", "4e", 0.1386, 0.5412, 0.956], ["O", "4e", 0.2611, 0.218, 0.1331], ["O", "4e", 0.3217, 0.0977, 0.8508], ["O", "4e", 0.3705, 0.0646, 0.2922], ["O", "4e", 0.4144, 0.6728, 0.3246]], "relaxed_in": "r²SCAN+rVV10", "starting_structure": "a measured one from the Crystallography Open Database"}, "ground_state": {"method": "r²SCAN+rVV10", "program": "dft", "energy_above_hull_meV_per_atom": 0, "band_gap_eV": 4.87, "band_gap_with_spin_orbit_eV": 4.79, "magnetic_order": "none"}, "notes_on_the_results": {"notes": ["The valence bands are as high at a point near k = (0.17, 0.25, −0.33), to within 0.01 eV."]}, "run_times": {"this_property": ["HSE06 single point with band energies, 2 runs (40 atoms): 32 s (10 k-points, bands at 3 k-points) and 44 s (12 k-points, bands at 9 k-points) on 16 vCPUs (AMD EPYC).", "HSE06+SOC single point with band energies (40 atoms, 10 k-points, bands at 3 k-points): 3.1 min on 32 vCPUs (AMD EPYC).", "Together these used 2.0 vCPU-hours."]}}